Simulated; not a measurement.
{"formula": "LaS", "space_group": "Fm-3m", "property": "relaxed structure and ground state", "method": {"name": "PBE0", "program": "dft", "in_general": "The crystal is relaxed with density functional theory in a plane-wave PAW code, using PBE0, a hybrid functional with a quarter of exact exchange, with spin. DFT starts from a learned potential's guess (PET-MAD or PET-OMat) where that lies near the starting structure, and from the starting structure too where the guess goes far. A few collinear magnetic orders are tried wherever a moment survives, and the relaxation keeps the starting symmetry unless such an order lowers it. All this is at 0 K, for perfectly ordered crystals, without zero-point energy, spin–orbit coupling, a Hubbard U or long-range dispersion forces. Here r²SCAN relaxes each crystal first and searches its magnetic orders. PBE0 then relaxes it again on a coarser k-mesh, and its energy is corrected to the usual mesh by the change that r²SCAN shows between the two. In HSE06, where we tested it, that leaves an error of about 2 meV per atom in an insulator, and up to 20 in a metal. Where both functionals give a crystal no moments and a gap of over 0.15 eV, and r²SCAN shows that the coarser mesh displaces its structure, that is corrected in the same way."}, "notes": ["PBE0 began from r²SCAN's result, and ran on a coarser k-mesh. Its energy is corrected to the usual mesh by the change that r²SCAN shows between the two, which in a metal leaves it uncertain by 5 to 20 meV per atom."], "values": {"volume_Å3_per_atom": 25.14, "density_g_per_cm3": 5.65, "formation_energy_eV_per_atom": -2.363, "band_gap_eV": 0.0, "magnetic_order": "none"}, "structure": {"cell": {"a": 5.859}, "sites": [["La", "4a", 0, 0, 0], ["S", "4b", 0.5, 0.5, 0.5]], "relaxed_in": "PBE0", "starting_structure": "a measured one from the Crystallography Open Database", "before_relaxation": {"space_group": "Fm-3m", "cell": {"a": 5.854}, "sites": [["La", "4a", 0, 0, 0], ["S", "4b", 0.5, 0.5, 0.5]]}}, "measured": ["Measured at an unlisted temperature: a = 5.854 Å (High Temperature Science 2, 398, 1970; COD 1539531). The relaxed volume is 0.3% larger."], "notes_on_the_results": {"notes": ["Relaxed LaS: space group Fm-3m, 2 atoms in the primitive cell, 25.14 Å³ per atom, 5.65 g/cm³", "Neighbours: La has 6 S at 2.93 Å [LaS₆ octahedron]. S has 6 La at 2.93 Å.", "Formation energy: −2.363 eV per atom, from double hcp La (space group P6_3/mmc) and orthorhombic S₈ (space group Fddd).", "Magnetism: no moments. No lower state with moments came from a search in r²SCAN. PBE0 wasn't started with opposed spins, with which it often opens a gap in a salt whose d levels are partly filled. So such a state may lie lower.", "r²SCAN had relaxed the crystal to 25.52 Å³ per atom.", "Band gap (PBE0): none, so it is a metal."]}, "run_times": {"this_calculation": ["r²SCAN single point, 6 runs (2 atoms): from 1 s (10×10×10 k-mesh, light settings) to 9 s (10×10×10 k-mesh, spin-polarised, light settings) on 4 vCPUs (Intel Xeon), summing to 21 s.", "r²SCAN relaxation, 2 runs (2 atoms): 5 s (12×12×12 k-mesh, 4 steps) and 5 s (16×16×16 k-mesh, 2 steps) on 4 vCPUs (Intel Xeon).", "r²SCAN+U single point, 8 runs: from 2 s (2 atoms, 10×10×10 k-mesh, light settings) to 11 s (2 atoms, 10×10×10 k-mesh, spin-polarised, light settings) on 4 vCPUs (AMD EPYC), summing to 47 s.", "PBE0 relaxation (2 atoms, 1,024 k-points, 4 steps): 4.6 min on 16 vCPUs (Intel Xeon).", "Together these used 79 vCPU-minutes."]}}